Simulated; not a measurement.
{"formula": "CdSiP2", "space_group": "I-42d", "property": "sound speeds, the Debye temperature, and rough estimates of the thermal conductivity", "method": {"name": "Christoffel's equation for sound, starting from the crystal as relaxed in optB86b-vdW", "program": "VASP 6.6.1", "run_in": "optB86b-vdW", "by_quantity": ["Debye temperature, longitudinal speed of sound, transverse speed of sound: optB86b-vdW, from the elastic constants"], "in_general": "The elastic constants, from strained cells in the ground state's own method, give the speeds and the Debye temperature. Cahill's model gives the conductivity of a glass, and Slack's formula a rough one for the crystal, with no scattering calculated and the anharmonicity guessed from Poisson's ratio. In our test on 51 measured crystals, with r²SCAN's elastic constants, Slack's was typically off by a factor of 2.6, either way. The ground state's own program gives the stresses. Our own scripts fit the elastic constants to them, and apply the published formulas."}, "values": {"longitudinal_sound_speed_of_a_polycrystal_in_km/s": 5.75, "shear_sound_speed_of_a_polycrystal_in_km/s": 3.14, "Debye_mean_of_the_sound_speeds_in_km/s": 3.47, "highest_sound_speed_in_any_direction_in_km/s": 6.12, "lowest_sound_speed_in_any_direction_in_km/s": 2.43, "acoustic_impedance_of_a_polycrystal_in_MRayl": 22.7, "Debye_temperature_from_the_elastic_constants_in_K": 372, "least_lattice_thermal_conductivity_at_300_K_by_Cahill's_model_in_W/(m_K)": 0.78, "lattice_thermal_conductivity_at_300_K_by_Slack's_formula_in_W/(m_K)": 6.5}, "structure": {"cell": {"a": 5.689, "c": 10.527}, "sites": [["Cd", "4a", 0, 0, 0], ["Si", "4b", 0, 0, 0.5], ["P", "8d", 0.294, 0.25, 0.125]], "relaxed_in": "optB86b-vdW", "starting_structure": "a calculated one from the Open Quantum Materials Database"}, "notes_on_the_results": {"notes": ["Sound, from the elastic constants by VASP's optB86b-vdW: in a polycrystal 5.75 km/s lengthwise and 3.14 in shear, from a bulk modulus of 78.8 GPa, a shear modulus of 38.8 GPa and a density of 3.95 g/cm³. Its acoustic impedance is 22.7 MRayl.", "The three waves' speeds in km/s are 5.48, 3.66 and 3.55 along a; 5.11, 3.66 and 3.66 along c. Over all directions they range from 2.43 to 6.12.", "Debye temperature: 372 K, from a mean speed of 3.47 km/s, which is over the single crystal's directions and weights the slowest waves most.", "Cahill's model gives 0.78 W/(m K) at 300 K for the conductivity that its lattice would have as a glass, which is roughly the least that it could have.", "Slack's formula gives 6.5 W/(m K) at 300 K, for 8 atoms in the primitive cell and a Grüneisen parameter of 1.70, which is only guessed from Poisson's ratio, 0.29. No scattering of phonons was calculated."]}, "run_times": {"this_calculation": ["The learned potential PET-OMat, finite-difference Hessian to precondition DFT's relaxation, 5 runs (8 atoms): 8 to 9 s each on 4 vCPUs (AMD EPYC), summing to 41 s.", "VASP, optB86b-vdW relaxation in a fixed cell for the elastic constants, 5 runs (8 atoms, 5×5×5 k-mesh): from 43 s (2 steps) to 2.9 min (3 steps) on 16 vCPUs, summing to 8.1 min.", "Together these used 2.2 vCPU-hours."]}}